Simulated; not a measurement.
{"formula": "Hf2ZrIr3", "space_group": "Cmmm", "property": "optical response and colour of a metal", "method": {"name": "r²SCAN", "program": "dft", "known_error": "In our tests on 21 metals, its reflectance near 633 nm missed the measured one by 4 percentage points in the median, but by 19 to 28 in copper, TiN and AuAl₂, and in an earlier test by 38 in VN."}, "notes": ["The spectrum is that of independent particles, without local fields or spin–orbit coupling. The free electrons' damping isn't calculated, but taken as 0.1 eV. The transitions between bands are smeared by 0.1 eV, and their lifetimes, which would smooth peaks and dips, are left out.", "A reflectance is a flat surface's at normal incidence, and the colour is that of its mirror reflection in daylight. They and ε are means over polarisations. The film is free-standing and has that mean ε, and the sunlight is AM1.5G. The sphere is far smaller than the wavelength, and a value for a range is a mean over photon energy. The dip is the lowest clear local minimum from 390 to 750 nm, and its place is only rough.", "The lowest plasmon is taken as the first energy at which ε₁ rises through zero with an ε₂ under 2, or under 5 if that zero is sharp. The strongest peak of energy loss can lie far higher. Over 8 eV ε₁ often grazes zero, so the plasmon can be many eV wide, and another zero could have counted. Its energy hasn't been tested against measurement."], "structure": {"cell": {"a": 4.727, "b": 14.532, "c": 3.067}, "sites": [["Hf", "4i", 0, 0.3362, 0], ["Zr", "2a", 0, 0, 0], ["Ir", "2c", 0.5, 0, 0.5], ["Ir", "4j", 0, 0.1769, 0.5]], "relaxed_in": "r²SCAN", "starting_structure": "a calculated one from the Alexandria database"}, "values": {"unscreened_plasma_energy_of_free_electrons_eV": 5.71, "least_unscreened_plasma_energy_over_polarisations_eV": 5.02, "polarisation_of_plasmon_and_onset": "along a", "lowest_plasmon_eV": 15.29, "interband_onset_eV": null, "reflectance_percent": {"450 nm": 41, "550 nm": 47, "633 nm": 57, "650 nm": 59}, "permittivity_at_633_nm": {"ε1": -1.8, "ε2": 16}, "dip_in_reflectance": {"wavelength_nm": 460, "reflectance_percent": 41}, "interband_ε2": {"0.5 eV": 59, "0.75 eV": 46, "1 eV": 34, "1.25 eV": 23, "1.5 eV": 20, "2 eV": 15, "3 eV": 13, "5 eV": 14}, "plasmonic_quality_−ε1/ε2_at_633_nm": 0.11, "colour_CIELAB": {"L*": 75, "a*": 5, "b*": 8, "C*": 9}, "sunlight_absorbed_by_an_opaque_piece_percent": 40, "daylight_through_a_10_nm_film_percent": 30, "width_of_hyperbolic_range_eV": 0.0, "absorption_of_a_small_sphere_in_water_um2_per_um3": {"400 to 700 nm": 17, "700 to 1350 nm": 4.8}, "mean_interband_ε2_from_800_to_2500_nm": 35}, "ground_state": {"method": "r²SCAN", "program": "dft", "energy_above_hull_meV_per_atom": 110, "magnetic_order": "none"}, "notes_on_the_results": {"notes": ["The free electrons' plasma energy is 5.71 eV (6.6 along a, 5.4 along b and 5.0 along c). The plasmon is given for light polarised along a, where the crystal conducts best. That polarisation's ε₁ first rises through zero at 2.33 eV, but with an ε₂ of 9.8 that is too damped to count as a plasmon. The lowest zero that is sharp, or has little loss, is the plasmon at 15.29 eV.", "Up to 8 eV, the mean ε₂ of the transitions between bands has a local peak of 17 at 4.2 eV. For light polarised along a, the ε₂ of the transitions between bands is already over 1 at 0.3 eV, the lowest energy that is looked at, so no onset is given. A clear window, in which it stays under 1 just above the plasmon, is looked for only where the plasmon lies under 5 eV.", "At 633 nm, by axis, ε is −5.7 + 10i along a, −6.4 + 11i along b and 6.7 + 26i along c. Depending on the polarisation, it reflects 57% along a, 59% along b and 55% along c, a contrast of 4 points.", "Between 0.5 and 5 eV, a small sphere of it in water absorbs with its most prominent peak at 2.28 eV, where its cross-section for each volume is 19 μm² per μm³ and ε is −0.84 + 8.6i for the polarisation that absorbs most. By 5 eV that cross-section has risen further, to 41. The sphere's plasmon needs ε₁ near −3.5 and a small ε₂.", "From 1.17 eV to 2.33 eV, ε₁ is negative for one polarisation and positive for another, and that is the widest of several such stretches. But to count as hyperbolic it has to be larger in size than ε₂ in both, and no such range is 0.05 eV wide. Within that stretch it comes nearest at 1.82 eV, where ε is −10 + 12i along a, −9.4 + 13i along b and 7.7 + 25i along c."]}, "run_times": {"this_property": ["r²SCAN single point with independent-particle optics (6 atoms, 540 k-points, 270-point k-mesh for the optics, 122 bands, k·p interpolation between the k-points): 2.2 min on 4 vCPUs (Intel Xeon)."]}}